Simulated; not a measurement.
{"formula": "Cs3Ag2CdCl9", "space_group": "P-3m1", "property": "orbital make-up of the electronic states", "method": {"name": "r²SCAN+rVV10, with Löwdin's projections of the states", "program": "our DFT code", "known_error": "In our tests on 61 crystals, our DFT code and VASP agreed within 0.05 eV on a centre and 1 point on a share nine times in ten, but another choice of orbitals often changes a share by 10 to 60% of itself, and typically moves a centre by 0.1 eV, or by 0.3 for an early metal's d and 0.7 for a metal's p."}, "notes": ["Our DFT code projects the states on free atoms' orbitals, made orthogonal by Löwdin's method, and our own script averages over energy, so counts and shares are approximate.", "A shell's centre is the mean energy of the middle 80% of its filled states, over all its element's atoms, and its marks are the means around their 10% and 90% points. Its count includes its share of the bonds, so a formally empty shell has one too.", "In our tests against measurement (in arXiv:1505.05245 and arXiv:2007.11150), r²SCAN put the d states of Zn and Cd 1.6 to 3.2 eV too high.", "Energies are from the Fermi level, and states are counted down to −12 eV, or −17 for Cs 5p, Cd 4d and Cl 3p. A shell may have gaps between its marks, so its centre is a mean and needn't be a level. Weight in a distant band can pull a mark far out, and the centre too.", "Densities of states are of both spins, and are converged to about 5%, except beside narrow peaks and in dips. Those at the Fermi level are averaged over about 0.1 eV, so beside a steep edge they take in its tail.", "The empty d shell of Cs isn't projected on, though those of Ca, Sr and Ba are. So the other atoms' figures take in part of that weight, and can read up to about a fifth higher than they would beside one of those three.", "The rest of the states lies in shells that aren't named, such as most elements' outer s, or in no orbital, as between the atoms. Most metals' empty p shells aren't projected on, so their neighbours' counts and shares take in part of that weight.", "These states are calculated without spin–orbit coupling, which would split Cs 5p."], "caution": "The crystal's structure or ground state is in some doubt; see the notes after the results.", "values": {"filled_shells": {"Cs 5p": {"electrons_per_atom": 6.0, "centre_eV": -6.62, "lower_mark_eV": -6.7, "upper_mark_eV": -6.2}, "Ag 4d": {"electrons_per_atom": 9.5, "centre_eV": -3.44, "lower_mark_eV": -4.8, "upper_mark_eV": -1.4}, "Cd 4d": {"electrons_per_atom": 10.0, "centre_eV": -7.61, "lower_mark_eV": -7.8, "upper_mark_eV": -7.0}, "Cl 3p": {"electrons_per_atom": 5.6, "centre_eV": -2.16, "lower_mark_eV": -4.5, "upper_mark_eV": -1.1}}, "states_at_the_fermi_level_per_eV_per_atom": 0.23, "mean_states_per_eV_per_atom_in_ranges_from_the_fermi_level": {"−1.5 to 0 eV": 0.7, "−0.3 to 0 eV": 0.19, "0 to 0.3 eV": 0.32, "0 to 1.5 eV": 0.089}, "shares_at_the_fermi_level_percent": {"Cl 3p": 62, "Ag 4d": 34, "Cd 4d": 1, "the rest": 3}, "states_at_the_fermi_level_per_eV_per_atom_of_its_element": {"Ag 4d": 0.57, "Cd 4d": 0.023, "Cl 3p": 0.24}}, "structure": {"cell": {"a": 7.271, "c": 8.913}, "sites": [["Cs", "1a", 0, 0, 0], ["Cs", "2d", "1/3", "2/3", 0.3349], ["Ag", "2d", "1/3", "2/3", 0.8392], ["Cd", "1b", 0, 0, 0.5], ["Cl", "3e", 0.5, 0, 0], ["Cl", "6i", 0.1675, 0.8325, 0.6692]], "relaxed_in": "r²SCAN+rVV10", "starting_structure": "a calculated one from the Alexandria database"}, "ground_state": {"method": "r²SCAN+rVV10", "program": "our DFT code", "energy_above_hull_meV_per_atom": 19, "magnetic_order": "none"}, "notes_on_the_results": {"notes": ["Within 1.5 eV of the Fermi level the density of states, per eV and atom and averaged over about 0.1 eV, is highest (2.39) at the lower end of that range. Within 1.5 eV of the Fermi level it is lowest (0.000) at the upper end of that range.", "The remaining notes are on the crystal's structure and ground state.", "The ground state's Fermi level lies about 0.5 eV below a gap of about 2.4 eV, with 2 holes between them for every 15 atoms.", "By the formula's charges, there are holes on its Ag or its anions, which r²SCAN+rVV10 may spread too far. So the real crystal may have moments or a gap, as most other salts with such holes do in our calculations."]}, "run_times": {"this_property": ["Our DFT code, r²SCAN+rVV10 single point with density of states (15 atoms, 144 k-points, 968-point k-mesh for the density of states): 50 s on 16 vCPUs (Intel Xeon)."]}}